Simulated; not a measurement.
{"formula": "Tl3Y2PuSe6", "space_group": "C2/m", "property": "relaxed structure and formation energy", "method": {"name": "r²SCAN+rVV10", "program": "dft", "known_error": "On compounds of Pa to Cm in our tests, with or without rVV10, it missed over 50 measured formation enthalpies by 0.07 to 0.08 eV per atom and 147 volumes by 2.2% on average."}, "notes": ["A learned potential took the relaxation's first steps, and DFT finished it. No distortion of lower symmetry was looked for, except any that an order of spins or orbitals brings, so the crystal may be unstable against one.", "The values with spin–orbit coupling rest on a further run, with no atom moved and the spins started along c. All the others leave it out. With Pa to Cm we haven't tested the coupling's effect on the formation energy against measurement, and it can differ much between functionals and between programs.", "The hull is built from a list of measured and predicted phases of these elements, in the same method. Most of those were relaxed by a learned potential and then loosely by DFT, which in a few left the potential's cell as it was.", "In our tests the cohesive energies of 22 transition metals missed by 0.4 eV per atom on average, and a compound carries its elements' errors in proportion.", "In our tests the cohesive energies of Th to Cm missed by up to 1 eV per atom.", "Without spin–orbit coupling, which lowers free atoms of Tl, Pb, Bi and Po, the cohesive energy is too high.", "The density takes Pu's mass number as 244.", "A label such as Tl1 counts that element's sites, in the structure's order.", "Our list of phases has no other structure of this formula, so none was compared.", "A partly filled 5f shell has several states in r²SCAN, and a calculation can end in one that is up to 0.1 eV per atom above the lowest, with another gap and another ranking of the magnetic orders.", "The moments on plutonium are the spins alone, without the orbital moment, which opposes the spin and is usually as large or larger. The real moments on plutonium, and their order, may be quite different, or they may vanish. With five 5f electrons plutonium's real moment is about 1 μB at most, and with six it is zero, so a larger spin here doesn't mean a larger real moment.", "Plutonium has no stable isotope, so this crystal is radioactive.", "r²SCAN+rVV10 can choose the wrong magnetic order, or give one to a crystal that really has none."], "caution": "Some of these results are doubtful; see the notes after them.", "values": {"formation_energy_eV_per_atom": -1.537, "energy_above_hull_meV_per_atom": 0, "cohesive_energy_eV_per_atom": 4.51, "band_gap_eV": 0.91, "gap_is_direct": false, "least_direct_gap_eV": 0.92, "density_g_per_cm3": 7.2, "volume_Å3_per_atom": 28.99, "magnetic_order": "ferromagnetic", "kind_of_order_is_decided_in_this_method": false, "net_moment_μB_per_formula_unit": 5.0, "formation_energy_with_spin_orbit_eV_per_atom": -1.492, "band_gap_with_spin_orbit_eV": 0.81, "dimensions_of_bonding": 3, "is_polar": false, "nearest_neighbours_Å": {"Y–Se": 2.87, "Pu–Se": 2.92, "Tl–Se": 3.27}, "neighbours": {"Tl1": "6 Se (2 at 3.27 and 4 at 3.31 Å) [TlSe₆ octahedron, angles 78 to 102°]", "Tl2": "6 Se (2 at 3.27 and 4 at 3.31 Å) [TlSe₆ octahedron, angles 78 to 102°]", "Y": "6 Se (2 at 2.87 and 4 at 2.88 Å) [YSe₆ octahedron]", "Pu": "6 Se at 2.92 Å [PuSe₆ octahedron, angles 87 to 93°]", "Se1": "2 Y at 2.87 Å, 1 Pu at 2.92 Å and 3 Tl (1 at 3.27 and 2 at 3.31 Å)", "Se2": "2 Y at 2.88 Å, 1 Pu at 2.92 Å and 3 Tl (1 at 3.27 and 2 at 3.31 Å)"}, "lowest_mixture_of_other_formulas": [{"formula": "TlYSe2", "space_group": "R-3m", "share_of_atoms": 0.667, "formation_energy_eV_per_atom": -1.608, "structure_is_from": "the Materials Project"}, {"formula": "TlPuSe2", "space_group": "R-3m", "share_of_atoms": 0.333, "formation_energy_eV_per_atom": -1.394, "structure_is_from": "Alexandria"}], "energy_above_that_mixture_meV_per_atom": 0}, "structure": {"cell": {"a": 7.257, "b": 12.516, "c": 8.029, "beta": 107.43}, "sites": [["Tl", "2a", 0, 0, 0], ["Tl", "4g", 0, 0.3342, 0], ["Y", "4h", 0, 0.1667, 0.5], ["Pu", "2d", 0, 0.5, 0.5], ["Se", "4i", 0.2298, 0, 0.7063], ["Se", "8j", 0.2385, 0.3309, 0.7075]], "relaxed_in": "r²SCAN+rVV10", "before_relaxation": {"source": "a calculated one from the Alexandria database", "space_group": "C2/m", "cell": {"a": 7.305, "b": 12.65, "c": 8.105, "beta": 107.48}, "sites": [["Tl", "2a", 0, 0, 0], ["Tl", "4g", 0, 0.3336, 0], ["Y", "4h", 0, 0.1668, 0.5], ["Pu", "2d", 0, 0.5, 0.5], ["Se", "4i", 0.2319, 0, 0.7046], ["Se", "8j", 0.2365, 0.3318, 0.7052]]}}, "notes_on_the_results": {"notes": ["Another state ties with parallel spins, which are shown by convention.", "Through its 6 Se, each Tl shares edges with 6 Tl, 4 Y and 2 Pu, and corners with 4 Y and 2 Pu. Through its 6 Se, Y shares edges with 6 Tl, 3 Y and 3 Pu, and corners with 6 Tl. Through its 6 Se, Pu shares edges with 6 Tl and 6 Y, and corners with 6 Tl.", "The formation energy is relative to hcp Tl, hcp Y (ferromagnetic in r²SCAN+rVV10, unlike the real metal; the moments lower that metal by about 40 meV per Y atom), distorted δ-Pu (not its usual form, antiferromagnetic in r²SCAN+rVV10, unlike the real metal) and trigonal Se.", "The magnetic order is undecided, since the lowest states are too close to rank with confidence.", "The band gap is indirect, from the zone-boundary point k = (0, 1, 0.5) to a point near k = (0, 0.67, 0.5). At their nearest, the two edges' k-points lie 0.17 Å⁻¹ apart. Both edges of the gap belong to the majority spin. The least direct gap within one spin lies at the zone-boundary point k = (0, 1, 0.5). r²SCAN puts the filled 5f levels of plutonium too high and the empty ones too low, so the real gap may be much wider than r²SCAN's. Here k is in the reciprocal axes of the conventional cell.", "Spin–orbit coupling changes the gap by at most a third, and on average narrows the direct gaps by under a third of the least one, so the bands are taken not to be inverted by it."]}, "run_times": {"relaxation_and_ground_state": ["The learned potential PET-OMat, first guess at the structure, which DFT may not use (12 atoms): 8 s on 4 vCPUs (AMD EPYC).", "r²SCAN+rVV10 single point, 4 runs (12 atoms, spin-polarised): from 66 s (36 k-points, light settings) to 2.0 min (24 k-points) on 4 vCPUs, summing to 5.6 min.", "r²SCAN+rVV10 single point, 8 runs (spin-polarised): from 52 s (24 atoms, 18 k-points, light settings) to 1.8 min (12 atoms, 128 k-points) on 16 vCPUs (Intel Xeon), summing to 9.8 min.", "r²SCAN+rVV10 relaxation, 5 runs (spin-polarised): from 66 s (12 atoms, 5×5×5 k-mesh, 2 steps) to 6.2 min (24 atoms, 64 k-points, 2 steps) on 16 vCPUs, summing to 20 min.", "r²SCAN+rVV10 single point with band energies, 4 runs (12 atoms, spin-polarised): from 60 s (32 k-points, bands at 19 k-points) to 2.6 min (128 k-points, bands at 25 k-points) on 16 vCPUs, summing to 7.0 min.", "r²SCAN+rVV10+SOC single point with band energies, 2 runs (12 atoms, 32 k-points): 13 min (with a search for the band edges over many further k-points) and 16 min (bands at 19 k-points) on 16 vCPUs.", "Together these used 18 vCPU-hours."]}}